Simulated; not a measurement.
{"title": "On α-PdCl₂(110), H(Me₂amd) hands one Me₂amd to one Pd atom, and leaves with one of the surface's halogen atoms", "sort": "barrier of a ligand exchange", "process": "A model of a step in thermal atomic layer etching. Materials and reagents are varied systematically, so this pair needn't be a known or workable etch.", "equation": "Cl* + H(Me₂amd) → Me₂amd* + HCl", "notation": "A star marks what is bound to the surface. Each gas is the one written molecule, though some would condense or form dimers, as those of Al and Ga do strongly. Me₂amd is N,N'-dimethylacetamidinate.", "surface": "α-PdCl₂(110). The reacting atom is one of the top Pd atoms, chosen for its low coordination. It starts with 4 Cl as neighbours, of which no Cl is terminal. Only paths that hand the ligand to that atom were searched.", "series": [{"series": "On chlorides, heavier halides and chlorinated surfaces, H(Me₂amd) hands one Me₂amd to a metal atom, and leaves with one of the surface's halogen atoms", "what_changes": "the surface", "here": "α-PdCl₂(110)"}, {"series": "On α-PdCl₂(110), HL hands one L to one Pd atom, and leaves with one of the surface's halogen atoms", "what_changes": "the ligand L", "here": "Me₂amd"}], "method": {"slab": "The slab was cut from the crystal, at r²SCAN+rVV10's lattice, as a stoichiometric and nonpolar one whose ending the learned potential PET-MAD chose. Both its sides were relaxed in r²SCAN+rVV10 before its lowest atoms were held. For this record DFT relaxed all but the 20 held atoms of the slab's 72 (Pd₂₄Cl₄₈), in a periodic cell of 13.30 by 13.30 Å at 61° (1.55 nm²) that is 27.5 Å high.", "dft": "Plane-wave PAW DFT, with a cutoff of 510 eV (around which the plane waves fade out), a 2×2 mesh of k-points shifted from Γ by 0.5 and 0.5 of a step, Gaussian smearing of 0.02 eV and a dipole correction. Each gas is one molecule in a box, at the same cutoff. Structures were converged on r²SCAN+rVV10's own forces, to 0.03 eV/Å unless a doubt says otherwise, by our optimiser, in which a learned potential only chooses the next point. Each energy is then a single point with a search for lower electronic states, magnetic ones included. The values in HSE06-D3(BJ), rev-vdW-DF2 and RPBE are such single points on r²SCAN+rVV10's structures, and not those methods' own minima or saddles. RPBE has no dispersion term, so can put a state that dispersion binds, as it does a large adsorbed molecule, far too high.", "search": "Paths were searched with the potential PET-MAD (PET-MAD-S 1.6, learned from r²SCAN without spin), with D3(BJ) added. From 32 choices of reacting atoms it relaxed 274 poses with the bonds half made, tried to climb from 56 of them to saddles, and drove the bonds from 20 other starts, and found 20 paths, repeats included. The choices were of these sorts: H goes to a bridging Cl of the same Pd atom; H goes to a bridging Cl that isn't bonded to that Pd atom. 2 of the lowest paths were then tried in the DFT run that was kept. The record gives one that runs downhill from the gas if there is one, and otherwise the lowest, preferring those without side reactions. Each saddle has a negative curvature in DFT, and was followed down on both sides. A lower path, or another reaction altogether, may exist. Any barrier between the gas and the path's start wasn't searched for in DFT. Where a path's products lie above its saddle, it was ranked mostly by their energy in the potential. The potential also searched for deeper bound states, from about 30 starts in which the ligand had already passed. In r²SCAN+rVV10, none had a rise to the products over 0.1 eV above the path's largest.", "zero_point_terms": "They are harmonic, from the vibrations of 20 atoms at and around the reacting bonds, with all the others held. None is given for a value whose free molecule isn't wholly among those atoms.", "warnings": "The optimiser's points go through the program's interface for dynamics, which can warn of a trajectory's energy whenever the search jumps to an unrelated structure. A real change of electronic state at a given structure shows against its single point, and is then listed as a doubt."}, "known_errors": ["This sort missed our check against the temperatures at which chlorosilanes begin to exchange Cl for F on fluoride powders, which tests only an order. Over 14 cases, the path's highest point over the free reagent in r²SCAN+rVV10 put 16 of 22 like pairs (73%) in the measured order, where the mark was 75% and chance gives 50%. No other reagent or sort of surface was tested. Si(CH₃)₄, which doesn't react, lay above SiCl₄ on 5 of the 5 fluorides that have both values, where the mark was 5 of 6. No single step's measured barrier was found.", "A search with twice the effort and another seed led DFT to a highest saddle or a product over 0.1 eV lower in 8 of 28 repeated cases (by up to 1.19 eV), and to another sort of outcome in 3. On bare oxides alone, it found a lower one in 4 of 7. A finer k-mesh changed 14 cases' energies by 0.003 eV on average (0.4% of their mean size), and by at most 0.01.", "Molecules and crystals passed our check of the changes between like cases, against measured or tabulated enthalpies, which include the vibrations that these energies lack. r²SCAN+rVV10's mean errors, with their shares of the enthalpies' mean size, were 0.17 eV (5%) for 19 sublimations of halides, 0.10 eV (9%) for 13 gaseous dimers and adducts, 0.31 eV (33%) for 9 gas reactions that each exchange two to four F for Cl (half of it from InF₃ alone) and 0.33 eV (35%) for 4 reactions that form gaseous acetylacetonates. In the first two groups its values mostly lie above the enthalpies. On r²SCAN+rVV10's structures the four shares were 4, 8, 50 and 52% in HSE06-D3(BJ); 11, 10, 39 and 46% in rev-vdW-DF2; 43, 42, 41 and 53% in RPBE; 4, 5, 35 and 24% in ωB97M-V.", "Energies are electronic ones, extrapolated to no smearing, with no zero-point, thermal or entropy terms and no spin–orbit coupling. They hold for this slab and coverage, and the slab's size wasn't varied for this case."], "doubts": ["Some of these results are doubtful; see the notes after them."], "reacting_bonds": {"site_and_mechanism": "H goes to a bridging Cl of the same Pd atom", "bonds_to_form": ["N78–Pd15", "H73–Cl60"], "bonds_to_break": ["H73–N74"], "bonds_free_to_break_or_stay": ["Cl60–Pd15", "Cl60–Pd17"]}, "outcome": "Three saddles were found on the path.", "values": [{"quantity": "barrier", "definition": "The energy of saddle 3 less that of intermediate 1. It's the path's largest rise from a minimum to a later saddle.", "eV": {"r²SCAN+rVV10": 2.56, "HSE06-D3(BJ)": 2.91, "rev-vdW-DF2": 2.32, "RPBE": 2.22}, "agreement": "The slab's 3 methods with dispersion span 0.59 eV, or 23% of r²SCAN+rVV10's value.", "zero_point_term_to_add_eV": {"r²SCAN+rVV10": -0.22}}, {"quantity": "saddle's energy from the gas", "definition": "The energy of saddle 3 less that of the reactants apart. It's negative where the saddle lies below the gas's level.", "eV": {"r²SCAN+rVV10": 1.72, "HSE06-D3(BJ)": 2.19, "rev-vdW-DF2": 1.46, "RPBE": 1.92}, "agreement": "The slab's 3 methods with dispersion agree on the sign, and span 0.73 eV, or 42% of r²SCAN+rVV10's value. RPBE, without dispersion, has the same sign as r²SCAN+rVV10."}, {"quantity": "reverse barrier", "definition": "The energy of saddle 3 less that of intermediate 5. It's the largest such rise on the way back from the path's end. Each method takes its own largest such value, among the sound states that it calculated, so in rev-vdW-DF2 and RPBE it's from intermediate 1 to saddle 1.", "eV": {"r²SCAN+rVV10": 0.38, "HSE06-D3(BJ)": 0.47, "rev-vdW-DF2": 0.46, "RPBE": 0.72}, "agreement": "The slab's 3 methods with dispersion span 0.09 eV, or 24% of r²SCAN+rVV10's value.", "zero_point_term_to_add_eV": {"r²SCAN+rVV10": -0.03}}, {"quantity": "adsorption energy", "definition": "The energy of intermediate 1 less that of the reactants apart. It's negative where the gas binds, before it reacts. Only places near the reacting sites were searched.", "eV": {"r²SCAN+rVV10": -0.84, "HSE06-D3(BJ)": -0.72, "rev-vdW-DF2": -0.85, "RPBE": -0.29}, "agreement": "The slab's 3 methods with dispersion agree on the sign, and span 0.13 eV, or 15% of r²SCAN+rVV10's value. RPBE, without dispersion, has the same sign as r²SCAN+rVV10."}, {"quantity": "reaction energy", "definition": "The energy of the products apart less that of the reactants apart. It's negative where the step releases energy. The surface after was relaxed from this path's end, and may not be in its lowest form.", "eV": {"r²SCAN+rVV10": 1.7, "HSE06-D3(BJ)": 2.09, "rev-vdW-DF2": 1.38, "RPBE": 1.21}, "agreement": "The slab's 3 methods with dispersion agree on the sign, and span 0.71 eV, or 42% of r²SCAN+rVV10's value. RPBE, without dispersion, has the same sign as r²SCAN+rVV10."}, {"quantity": "reaction energy before anything leaves", "definition": "The energy of the path's end less that of the reactants apart.", "eV": {"r²SCAN+rVV10": 1.41, "HSE06-D3(BJ)": 1.79, "rev-vdW-DF2": 1.15, "RPBE": 1.37}, "agreement": "The slab's 3 methods with dispersion agree on the sign, and span 0.64 eV, or 45% of r²SCAN+rVV10's value. RPBE, without dispersion, has the same sign as r²SCAN+rVV10."}, {"quantity": "desorption energy of what leaves", "definition": "The energy of the products apart less that of the path's end. It includes the surface's relaxation afterwards, and no barrier to it was searched for.", "eV": {"r²SCAN+rVV10": 0.29, "HSE06-D3(BJ)": 0.3, "rev-vdW-DF2": 0.24, "RPBE": -0.17}, "agreement": "The slab's 3 methods with dispersion agree on the sign, and span 0.06 eV, or 21% of r²SCAN+rVV10's value. RPBE, without dispersion, has the opposite sign to r²SCAN+rVV10.", "zero_point_term_to_add_eV": {"r²SCAN+rVV10": -0.04}}, {"quantity": "reaction energy once the surface has settled", "definition": "The same equation's energy, with the surface after in the lowest form that a separate search found for the ligand on that atom. It was relaxed by DFT, at a cutoff of 570 eV throughout, and no path to it was calculated. This record's doubts don't cover that form.", "eV": {"r²SCAN+rVV10": 0.31, "rev-vdW-DF2": 0.19, "RPBE": 0.52, "HSE06-D3(BJ)": 0.47}, "agreement": "The slab's 3 methods with dispersion agree on the sign, and span 0.28 eV, or 90% of r²SCAN+rVV10's value. RPBE, without dispersion, has the same sign as r²SCAN+rVV10."}], "rate_constants": {"about": "log₁₀ of rates in s⁻¹ over one saddle at one site, by harmonic transition-state theory. Each takes its method's energies, and r²SCAN+rVV10's quantum vibrations of the atoms that the zero-point terms cover, with those under 50 cm⁻¹ raised to that. The spread is that of the methods with dispersion. It isn't the whole error, since tunnelling, other paths, anharmonic motion and the other atoms' entropy are left out. None is given where a barrier is too low for the theory, or from a molecule that the method binds by under 3kT. They haven't been checked against measurements, and aren't rates of growth or etching.", "tables": [{"of": "From intermediate 1 over saddle 3. The molecule can desorb instead, so this doesn't rank gases by how readily they react.", "rates": [{"celsius": 150, "log10_per_second": {"r²SCAN+rVV10": -14.7, "HSE06-D3(BJ)": -18.9, "rev-vdW-DF2": -11.8, "RPBE": -10.6}, "spread_in_decades": 7.1}, {"celsius": 250, "log10_per_second": {"r²SCAN+rVV10": -9.3, "HSE06-D3(BJ)": -12.6, "rev-vdW-DF2": -6.9, "RPBE": -6.0}, "spread_in_decades": 5.7}, {"celsius": 350, "log10_per_second": {"r²SCAN+rVV10": -5.6, "HSE06-D3(BJ)": -8.4, "rev-vdW-DF2": -3.6, "RPBE": -2.8}, "spread_in_decades": 4.8}]}, {"of": "Backwards from intermediate 5 over saddle 3. The molecule can desorb instead, so this doesn't rank gases by how readily they react. In rev-vdW-DF2 another of the path's rises is larger, so there the step can be slower than this.", "rates": [{"celsius": 150, "log10_per_second": {"r²SCAN+rVV10": 7.8, "HSE06-D3(BJ)": 6.7, "rev-vdW-DF2": 7.6, "RPBE": null}, "spread_in_decades": 1.1}, {"celsius": 250, "log10_per_second": {"r²SCAN+rVV10": 8.5, "HSE06-D3(BJ)": 7.7, "rev-vdW-DF2": 8.4, "RPBE": null}, "spread_in_decades": 0.8}, {"celsius": 350, "log10_per_second": {"r²SCAN+rVV10": 9.1, "HSE06-D3(BJ)": 8.3, "rev-vdW-DF2": 8.9, "RPBE": null}, "spread_in_decades": 0.8}]}]}, "notes": ["Where two minima follow each other on the path, the saddle between them wasn't located. They can differ in conformation or in bonding."], "states": {"about": "All of these are r²SCAN+rVV10's, unless a key names another method. An atom's number is its place in the cell, and a bonded neighbour is any atom within about 1.3 times the sum of the covalent radii, which at a saddle can be a mere contact. Energies count from the surface before the step, with any arriving gas far away. An imaginary wavenumber is from DFT's curvature along a direction that the optimiser's model gave, so its size is a lower limit. Stiff vibrations are the harmonic ones above 1300 cm⁻¹, of the atoms around the reacting bonds alone. Atoms' moments are Hirshfeld's. A slab's gap and edges are those of the whole thin slab at its k-points, surface states and underside included, so they aren't the material's own. Those points omit Γ, so they can overstate even the slab's gap, and serve only to compare states. Where a molecule has no bound empty level, its LUMO is a state of its box. The dipole is the whole cell's, and is positive where its positive end is on top.", "in_order": [{"state": "the surface before the step", "is": "a minimum", "lengths_Å": {"Cl60–Pd15": 2.31, "Cl60–Pd17": 2.31}, "bonded_neighbours_Å": {"Pd15": "Cl59 2.31, Cl58 2.31, Cl69 2.31, Cl60 2.31", "Pd17": "Cl62 2.31, Cl59 2.31, Cl63 2.31, Cl60 2.31", "Cl60": "Pd17 2.31, Pd15 2.31"}, "bader_charges_e": {"Pd15": 0.69, "Pd17": 0.69, "Cl60": -0.35}, "gap_eV": {"r²SCAN+rVV10": 1.17, "HSE06-D3(BJ)": 2.55}, "band_edges_from_the_vacuum_eV": {"r²SCAN+rVV10": {"highest_filled": -6.67, "lowest_empty": -5.5}, "HSE06-D3(BJ)": {"highest_filled": -7.51, "lowest_empty": -4.96}}, "dipole_e_Å": 0.0}, {"state": "the arriving gas", "is": "a molecule of C₄H₁₀N₂", "lengths_Å": {"H73–N74": 1.0}, "bonded_neighbours_Å": {"H73": "N74 1.00", "N74": "H73 1.00, C76 1.37, C75 1.45", "N78": "C76 1.28, C79 1.45"}, "bader_charges_e": {"H73": 0.39, "N74": -1.21, "N78": -1.25}, "homo_lumo_gap_eV": {"r²SCAN+rVV10": 4.96, "HSE06-D3(BJ)": 5.26}}, {"state": "the path's start", "is": "a minimum", "energy_eV": -0.6, "lengths_Å": {"N78–Pd15": 2.77, "H73–Cl60": 2.91, "H73–N74": 1.01, "Cl60–Pd15": 2.33, "Cl60–Pd17": 2.32}, "bonded_neighbours_Å": {"Pd15": "Cl58 2.32, Cl59 2.33, Cl60 2.33, Cl69 2.33", "Pd17": "Cl59 2.31, Cl62 2.32, Cl60 2.32, Cl63 2.32", "Cl60": "Pd17 2.32, Pd15 2.33", "H73": "N74 1.01", "N74": "H73 1.01, C76 1.37, C75 1.44", "N78": "C76 1.29, C79 1.45"}, "bader_charges_e": {"Pd15": 0.73, "Pd17": 0.69, "Cl60": -0.37, "H73": 0.41, "N74": -1.21, "N78": -1.25, "sum over the atoms from the gas": 0.05}, "gap_eV": {"r²SCAN+rVV10": 0.16, "HSE06-D3(BJ)": 1.18}, "dipole_e_Å": 0.31}, {"state": "saddle 1", "is": "a saddle", "energy_eV": -0.5, "lengths_Å": {"N78–Pd15": 2.26, "H73–Cl60": 2.43, "H73–N74": 1.01, "Cl60–Pd15": 2.48, "Cl60–Pd17": 2.31}, "angles_deg": {"Cl60–Pd15–N78": 114, "N74–H73–Cl60": 179, "Pd15–Cl60–H73": 64, "Pd17–Cl60–H73": 106}, "imaginary_wavenumber_per_cm": 61, "bonded_neighbours_Å": {"Pd15": "N78 2.26, Cl69 2.29, Cl59 2.29, Cl60 2.48, Cl58 2.56", "Pd17": "Cl60 2.31, Cl59 2.31, Cl62 2.32, Cl63 2.32", "Cl60": "Pd17 2.31, Pd15 2.48", "H73": "N74 1.01", "N74": "H73 1.01, C76 1.35, C75 1.45", "N78": "C76 1.30, C79 1.45, Pd15 2.26"}, "bader_charges_e": {"Pd15": 0.76, "Pd17": 0.69, "Cl60": -0.43, "H73": 0.43, "N74": -1.25, "N78": -1.23}, "moments_muB": {"cell": 0.0, "Pd15": -0.01}, "gap_eV": {"r²SCAN+rVV10": 0.45, "HSE06-D3(BJ)": 1.73}, "dipole_e_Å": 0.87}, {"state": "intermediate 1", "is": "a minimum", "energy_eV": -0.84, "lengths_Å": {"N78–Pd15": 2.02, "H73–Cl60": 3.84, "H73–N74": 1.01, "Cl60–Pd15": 2.34, "Cl60–Pd17": 2.3}, "bonded_neighbours_Å": {"Pd15": "N78 2.02, Cl69 2.33, Cl60 2.34, Cl59 2.36", "Pd17": "Cl60 2.30, Cl63 2.31, Cl62 2.33, Cl59 2.33", "Cl60": "Pd17 2.30, Pd15 2.34", "H73": "N74 1.01", "N74": "H73 1.01, C76 1.34, C75 1.45", "N78": "C76 1.31, C79 1.46, Pd15 2.02"}, "bader_charges_e": {"Pd15": 0.72, "Pd17": 0.69, "Cl60": -0.38, "H73": 0.42, "N74": -1.23, "N78": -1.19}, "gap_eV": {"r²SCAN+rVV10": 1.03, "HSE06-D3(BJ)": 2.3}, "dipole_e_Å": 0.93, "other_bonds_since_the_reactants": "Pd15–Cl58 parted"}, {"state": "intermediate 2", "is": "a minimum", "energy_eV": -0.6, "lengths_Å": {"N78–Pd15": 1.99, "H73–Cl60": 2.25, "H73–N74": 1.02, "Cl60–Pd15": 3.29, "Cl60–Pd17": 2.27}, "other_bonds_since_the_reactants": "Pd15–Cl42 formed, and Pd15–Cl58 parted"}, {"state": "saddle 2", "is": "a saddle", "energy_eV": -0.43, "lengths_Å": {"N78–Pd15": 1.98, "H73–Cl60": 2.2, "H73–N74": 1.02, "Cl60–Pd15": 3.43, "Cl60–Pd17": 2.26}, "angles_deg": {"Cl60–Pd15–N78": 97, "N74–H73–Cl60": 155, "Pd15–Cl60–H73": 50, "Pd17–Cl60–H73": 102}, "imaginary_wavenumber_per_cm": 40, "bonded_neighbours_Å": {"Pd15": "N78 1.98, Cl59 2.37, Cl42 2.40, Cl58 2.56, Cl69 2.76", "Pd17": "Cl60 2.26, Cl59 2.29, Cl63 2.33, Cl62 2.34", "Cl60": "Pd17 2.26", "H73": "N74 1.02", "N74": "H73 1.02, C76 1.33, C75 1.45", "N78": "C76 1.31, C79 1.46, Pd15 1.98"}, "bader_charges_e": {"Pd15": 0.74, "Pd17": 0.67, "Cl60": -0.49, "H73": 0.46, "N74": -1.27, "N78": -1.18}, "gap_eV": {"r²SCAN+rVV10": 0.84, "HSE06-D3(BJ)": 2.09}, "dipole_e_Å": 0.67, "other_bonds_since_the_reactants": "Pd15–Cl42 formed"}, {"state": "intermediate 3", "is": "a minimum", "energy_eV": -0.54, "lengths_Å": {"N78–Pd15": 1.98, "H73–Cl60": 2.3, "H73–N74": 1.02, "Cl60–Pd15": 3.55, "Cl60–Pd17": 2.26}, "other_bonds_since_the_reactants": "Pd15–Cl42 formed, and Pd15–Cl69 parted"}, {"state": "intermediate 4", "is": "a minimum", "energy_eV": -0.36, "lengths_Å": {"N78–Pd15": 2.0, "H73–Cl60": 2.22, "H73–N74": 1.02, "Cl60–Pd15": 3.75, "Cl60–Pd17": 2.27}, "other_bonds_since_the_reactants": "Pd15–Cl42 formed, and Pd15–Cl69 parted"}, {"state": "saddle 3", "is": "a saddle", "energy_eV": 1.72, "lengths_Å": {"N78–Pd15": 1.98, "H73–Cl60": 1.49, "H73–N74": 1.36, "Cl60–Pd15": 3.73, "Cl60–Pd17": 2.93}, "angles_deg": {"Cl60–Pd15–N78": 63, "N74–H73–Cl60": 169, "Pd15–Cl60–H73": 35, "Pd17–Cl60–H73": 72}, "imaginary_wavenumber_per_cm": 433, "bonded_neighbours_Å": {"Pd15": "N78 1.98, N74 2.12, Cl42 2.45, Cl59 2.47, Cl58 2.72, C76 2.47", "Pd17": "Cl59 2.28, Cl62 2.31, Cl63 2.37", "Cl60": "H73 1.49", "H73": "Cl60 1.49", "N74": "C76 1.38, C75 1.45, Pd15 2.12", "N78": "C76 1.30, C79 1.44, Pd15 1.98"}, "bader_charges_e": {"Pd15": 0.77, "Pd17": 0.62, "Cl60": -0.56, "H73": 0.44, "N74": -1.1, "N78": -1.17}, "gap_eV": {"r²SCAN+rVV10": 0.7, "HSE06-D3(BJ)": 1.94}, "dipole_e_Å": 0.33, "other_bonds_since_the_reactants": "Pd15–Cl42 and Pd15–C76 formed, and Pd15–Cl69 parted"}, {"state": "intermediate 5", "is": "a minimum", "energy_eV": 1.34, "lengths_Å": {"N78–Pd15": 2.01, "H73–Cl60": 1.3, "H73–N74": 3.18, "Cl60–Pd15": 5.24, "Cl60–Pd17": 4.88}, "bonded_neighbours_Å": {"Pd15": "N78 2.01, N74 2.02, Cl59 2.44, Cl42 2.49, Cl58 2.65, C76 2.44", "Pd17": "Cl59 2.29, Cl62 2.33, Cl63 2.35", "Cl60": "H73 1.30", "H73": "Cl60 1.30", "N74": "C76 1.32, C75 1.43, Pd15 2.02", "N78": "C76 1.34, C79 1.45, Pd15 2.01"}, "bader_charges_e": {"Pd15": 0.79, "Pd17": 0.56, "Cl60": -0.36, "H73": 0.34, "N74": -1.18, "N78": -1.08}, "gap_eV": {"r²SCAN+rVV10": 0.77, "HSE06-D3(BJ)": 2.06}, "dipole_e_Å": 0.34, "other_bonds_since_the_reactants": "Pd15–Cl42, Pd15–N74 and Pd15–C76 formed, and Pd15–Cl69 parted"}, {"state": "the path's end", "is": "a minimum", "energy_eV": 1.41, "lengths_Å": {"N78–Pd15": 2.01, "H73–Cl60": 1.29, "H73–N74": 4.23, "Cl60–Pd15": 5.33, "Cl60–Pd17": 5.15}, "bonded_neighbours_Å": {"Pd15": "N78 2.01, N74 2.02, Cl59 2.41, Cl42 2.50, Cl58 2.66, C76 2.44", "Pd17": "Cl59 2.30, Cl62 2.33, Cl63 2.33", "Cl60": "H73 1.29", "H73": "Cl60 1.29", "N74": "C76 1.32, C75 1.43, Pd15 2.02", "N78": "C76 1.35, C79 1.45, Pd15 2.01"}, "bader_charges_e": {"Pd15": 0.79, "Pd17": 0.56, "Cl60": -0.33, "H73": 0.32, "N74": -1.19, "N78": -1.07}, "gap_eV": {"r²SCAN+rVV10": 0.71, "HSE06-D3(BJ)": 2.01}, "dipole_e_Å": 0.38, "other_bonds_since_the_reactants": "Pd15–Cl42, Pd15–N74 and Pd15–C76 formed, and Pd15–Cl69 parted"}, {"state": "the surface after the step", "is": "a minimum", "lengths_Å": {"N78–Pd15": 2.01}, "bonded_neighbours_Å": {"Pd15": "N78 2.01, N74 2.02, Cl59 2.42, Cl42 2.49, Cl58 2.65, C76 2.44", "Pd17": "Cl59 2.30, Cl62 2.33, Cl63 2.33", "N74": "C76 1.32, C75 1.43, Pd15 2.02", "N78": "C76 1.35, C79 1.45, Pd15 2.01"}, "bader_charges_e": {"Pd15": 0.79, "Pd17": 0.56, "N74": -1.19, "N78": -1.07}, "gap_eV": {"r²SCAN+rVV10": 0.74, "HSE06-D3(BJ)": 2.04}, "band_edges_from_the_vacuum_eV": {"r²SCAN+rVV10": {"highest_filled": -5.75, "lowest_empty": -5.02}, "HSE06-D3(BJ)": {"highest_filled": -6.59, "lowest_empty": -4.55}}, "dipole_e_Å": 0.47, "other_bonds_since_the_reactants": "Pd15–Cl42, Pd15–N74 and Pd15–C76 formed, and Pd15–Cl69 parted"}, {"state": "the leaving gas", "is": "a molecule of HCl", "lengths_Å": {"H73–Cl60": 1.28}, "stiff_vibrations_per_cm": [2971], "bonded_neighbours_Å": {"Cl60": "H73 1.28", "H73": "Cl60 1.28"}, "bader_charges_e": {"Cl60": -0.29, "H73": 0.29}, "homo_lumo_gap_eV": {"r²SCAN+rVV10": 7.77, "HSE06-D3(BJ)": 8.29}}]}, "structures": {"about": "Positions in Å of the reacting groups and the atoms that hold them, with the vacuum along +z. The minima and saddles are r²SCAN+rVV10's. The slab is periodic in its plane, so two bonded atoms may be printed a cell apart.", "the path's start": "Pd15 13.49 3.99 14.11; Pd17 11.78 6.91 14.15; Cl42 12.29 5.26 10.80; Cl58 12.98 1.73 13.90; Cl59 11.28 4.67 14.39; Cl60 14.00 6.26 14.20; Cl62 9.56 7.58 14.18; Cl63 12.28 9.17 13.98; Cl69 15.68 3.33 13.68; H73 15.56 4.98 16.30; N74 15.96 4.24 16.85; C75 17.40 4.08 16.78; C76 15.09 3.22 17.13; C77 15.67 2.04 17.83; N78 13.86 3.38 16.78; C79 12.87 2.42 17.21; H80 17.79 3.65 17.70; H81 17.72 3.45 15.93; H82 17.85 5.06 16.66; H83 16.15 2.33 18.77; H84 14.91 1.29 18.05; H85 16.44 1.57 17.21; H86 12.78 2.37 18.30; H87 13.05 1.40 16.84; H88 11.89 2.72 16.82", "saddle 1": "Pd15 13.48 4.07 14.36; Pd17 11.75 6.97 14.12; Cl42 12.27 5.26 10.66; Cl58 12.90 1.61 13.93; Cl59 11.29 4.74 14.50; Cl60 13.94 6.40 13.67; Cl62 9.54 7.61 14.41; Cl63 12.24 9.23 13.99; Cl69 15.62 3.36 13.99; H73 14.88 5.70 15.80; N74 15.25 5.40 16.70; C75 16.48 6.00 17.13; C76 14.69 4.28 17.22; C77 15.25 3.81 18.53; N78 13.72 3.69 16.58; C79 12.99 2.59 17.17; H80 16.47 6.23 18.20; H81 17.36 5.38 16.91; H82 16.60 6.94 16.59; H83 15.02 4.52 19.32; H84 14.86 2.84 18.80; H85 16.34 3.74 18.46; H86 12.75 2.76 18.22; H87 13.54 1.64 17.07; H88 12.05 2.47 16.63", "saddle 2": "Pd15 12.05 5.45 13.92; Pd17 10.74 9.19 14.06; Cl42 12.22 5.33 11.52; Cl58 12.26 2.91 14.04; Cl59 10.23 6.96 13.98; Cl60 12.92 8.76 13.67; Cl62 8.50 9.77 14.47; Cl63 11.18 11.47 14.19; Cl69 14.75 4.89 14.08; H73 13.39 7.29 15.25; N74 13.56 6.98 16.20; C75 14.72 7.53 16.86; C76 12.79 6.01 16.67; C77 12.94 5.62 18.11; N78 11.93 5.39 15.89; C79 10.85 4.58 16.42; H80 14.51 7.80 17.89; H81 15.57 6.84 16.82; H82 15.00 8.44 16.32; H83 12.63 6.43 18.76; H84 12.37 4.73 18.35; H85 13.99 5.41 18.30; H86 10.39 5.05 17.28; H87 11.18 3.57 16.66; H88 10.08 4.48 15.65", "saddle 3": "Pd15 12.66 4.53 14.35; Pd17 10.86 6.52 14.49; Cl42 12.43 5.18 11.99; Cl58 12.87 1.88 13.82; Cl59 10.20 4.34 14.53; Cl60 12.21 7.09 17.03; Cl62 8.80 7.48 14.12; Cl63 11.72 8.69 14.09; Cl69 15.80 3.23 13.84; H73 13.19 6.45 16.11; N74 14.08 5.66 15.44; C75 15.27 6.36 15.03; C76 14.15 4.60 16.31; C77 15.28 4.34 17.23; N78 13.03 3.94 16.20; C79 12.64 2.74 16.90; H80 15.71 6.87 15.91; H81 16.01 5.69 14.60; H82 15.00 7.12 14.30; H83 15.45 5.22 17.85; H84 15.08 3.47 17.86; H85 16.18 4.15 16.64; H86 12.66 2.96 17.97; H87 13.30 1.90 16.67; H88 11.63 2.48 16.61", "the path's end": "Pd15 12.30 4.59 14.20; Pd17 10.48 6.32 14.46; Cl42 12.37 5.13 11.76; Cl58 12.98 2.03 13.98; Cl59 9.94 4.10 14.24; Cl60 14.25 8.62 17.10; Cl62 8.45 7.45 14.60; Cl63 11.46 8.43 14.58; Cl69 16.04 3.16 14.04; H73 15.44 9.09 16.93; N74 13.78 5.69 15.03; C75 14.97 6.28 14.50; C76 13.67 5.04 16.17; C77 14.71 4.88 17.22; N78 12.45 4.46 16.20; C79 12.18 3.27 16.97; H80 15.74 6.35 15.27; H81 15.37 5.66 13.70; H82 14.74 7.27 14.11; H83 15.31 5.79 17.30; H84 14.25 4.67 18.18; H85 15.36 4.05 16.94; H86 12.13 3.56 18.02; H87 12.93 2.49 16.84; H88 11.20 2.88 16.68"}, "notes_on_the_results": {"doubts": ["The highest saddle lies 1.5 eV above the top of the potential's best path. Either the potential is that far off here, or DFT has lost a lower route.", "In the path's start the gap has closed, or nearly, so electrons have probably moved in a way that this functional and cell describe poorly.", "DFT also converged a saddle 2.14 eV lower, on a proposed path that the kept run didn't follow. That may belong to only a part of the step or lead to a poorer product, or the barrier may be that much lower.", "The single point of saddle 1, whose energy is the one used, lies 0.08 eV below the run that made its structure, so the two are probably in different electronic states.", "This path leaves the surface 1.39 eV above its lowest form, so its reaction energy, and any rise to its products, overstate what the exchange has to cost."]}, "run_times": ["search for a molecule's low forms with the learned potential OrbMol-v2, 2 runs (2 to 16 atoms): 9 to 80 s each on 8 vCPUs (AMD EPYC).", "search for the step's paths with the learned potential PET-MAD and D3(BJ) (88 atoms): 5,051 s on 16 vCPUs (Intel Xeon).", "r²SCAN+rVV10 relaxation, with the learned potential PET-MAD choosing the steps, 12 runs (72 to 88 atoms): 85 to 712 s each on 16 vCPUs (AMD EPYC, AMD EPYC 9755, Intel Xeon, Intel Xeon 6975P-C).", "r²SCAN+rVV10 single point, with a search for lower electronic states, 22 runs (72 to 88 atoms): 340 to 1,922 s each on 16 vCPUs (AMD EPYC, AMD EPYC 9755, Intel Xeon 6975P-C).", "r²SCAN+rVV10 relaxation of a molecule in the DFT code, with the learned potential PET-MAD choosing the steps, 3 runs (2 to 16 atoms): 14 to 88 s each on 8 vCPUs (AMD EPYC, AMD EPYC 9755, Intel Xeon).", "r²SCAN+rVV10 single point of a molecule in the DFT code, with a search for lower electronic states, 6 runs (2 to 16 atoms): 14 to 59 s each on 8 vCPUs (AMD EPYC, AMD EPYC 9755, Intel Xeon).", "r²SCAN+rVV10 search for saddles and their ends in the DFT code, with the learned potential PET-MAD choosing the steps, 2 runs (88 atoms): 9,717 to 35,980 s each on 16 vCPUs (AMD EPYC).", "rev-vdW-DF2 single point of a molecule in the DFT code, with a search for lower electronic states, 4 runs (2 to 16 atoms): 10 to 47 s each on 8 vCPUs (AMD EPYC, Intel Xeon).", "RPBE single point of a molecule in the DFT code, with a search for lower electronic states, 4 runs (2 to 16 atoms): 6 to 29 s each on 8 vCPUs (AMD EPYC, Intel Xeon).", "HSE06-D3(BJ) single point of a molecule in the DFT code, with a search for lower electronic states, 3 runs (2 to 16 atoms): 10 to 54 s each on 8 vCPUs (AMD EPYC, Intel Xeon).", "rev-vdW-DF2 single point, with a search for lower electronic states, 4 runs (72 to 88 atoms): 170 to 729 s each on 16 vCPUs (AMD EPYC, AMD EPYC 9755, Intel Xeon).", "RPBE single point, with a search for lower electronic states, 4 runs (72 to 88 atoms): 158 to 363 s each on 16 vCPUs (AMD EPYC, AMD EPYC 9755, Intel Xeon 6975P-C).", "HSE06-D3(BJ) single point, with a search for lower electronic states, 3 runs (72 to 88 atoms): 37 to 41 s each on one H100.", "rev-vdW-DF2 single points on 7 structures in the DFT code, with a search for lower electronic states (88 atoms): 3,024 s on 16 vCPUs (AMD EPYC 9755).", "RPBE single points on 7 structures in the DFT code, with a search for lower electronic states (88 atoms): 2,764 s on 16 vCPUs (AMD EPYC 9755).", "HSE06-D3(BJ) single points on 7 structures in the DFT code, with a search for lower electronic states (88 atoms): 239 s on one H100.", "r²SCAN+rVV10 force constants by finite differences in the DFT code, 9 runs (72 to 88 atoms): 1,668 to 4,926 s each on 16 vCPUs (AMD EPYC 9755).", "r²SCAN+rVV10 force constants by finite differences in the DFT code, 2 runs (2 to 16 atoms): 24 to 525 s each on 8 vCPUs (AMD EPYC, Intel Xeon).", "search for bound states with the learned potential PET-MAD and D3(BJ) (88 atoms): 224 s on 16 vCPUs (AMD EPYC 9755).", "HSE06-D3(BJ) single point, with a search for lower electronic states (72 atoms): 30 s on one H200.", "search for low forms with the learned potential PET-MAD and D3(BJ) (86 atoms): 1,665 s on 16 vCPUs (AMD EPYC).", "r²SCAN+rVV10 relaxation of a molecule in the DFT code, with the learned potential OrbMol-v2 choosing the steps, 3 runs (2 to 16 atoms): 13 to 30 s each on 16 vCPUs (AMD EPYC).", "HSE06-D3(BJ) single point of a molecule in the DFT code, with a search for lower electronic states (16 atoms): 27 s on 16 vCPUs (AMD EPYC).", "ωB97M-V single point of a molecule in the DFT code, with a search for lower electronic states (16 atoms): 129 s on 16 vCPUs (AMD EPYC).", "ωB97M-V single point of a molecule in the DFT code, with a search for lower electronic states (2 atoms): 60 s on 8 vCPUs (AMD EPYC)."]}